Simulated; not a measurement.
{"reaction": "CdEt → Cd + Et", "what": "Loss of Et from ethylcadmium as a radical, in the gas", "ligands": {"Et": "ethyl"}, "about": "Each species is calculated as one uncharged molecule in vacuum, in its lowest form found, whatever its form in a real solid, liquid or vapour. Molecules are chosen to fill series, and some have never been made.", "series": ["Loss of Et from MEt as a radical, in the gas", "Loss of X from CdX as a radical, in the gas"], "method": {"program": "Our DFT code, in Gaussian basis sets, with all electrons and scalar relativity (X2C).", "structures": "Shapes, conformers and spins were searched with the learned potential OrbMol-v2. The lowest few of each spin were then relaxed in PBE0-D3(BJ), which also gave the harmonic vibrations. That used x2c-TZVPPall on C and H, and the energies' basis on other atoms.", "energies": "Single points on those structures, each with a search for lower electronic states, in x2c-TZVPPall (quadruple zeta from K on) with added diffuse functions, and with no counterpoise correction. Open shells are unrestricted, and so is a singlet where that lowers it. Each species has the spin that is lowest in ωB97M-V, which is the main method. ωB97M(2) is a double hybrid.", "CCSD(T)": "On restricted Hartree–Fock orbitals, in x2c-TZVPPall, plus MP2's change on going to x2c-QZVPPall with added diffuse functions. Hf to Hg instead have cc-pwCVTZ-PP and cc-pwCVQZ-PP, with core potentials. The valence is correlated, with any shells just under it, and the rest is frozen. It isn't extrapolated to a complete basis.", "ωB97M-V in PySCF": "A repeat in a second code, PySCF, on the same structures, in def2-TZVPPD, which has core potentials beyond Kr and otherwise no relativity.", "thermal_terms": "An ideal gas at 1 bar, of rigid rotors with PBE0-D3(BJ)'s unscaled harmonic vibrations. The entropy of modes under about 100 cm⁻¹ is damped by Grimme's formula. Only one conformer counts, so entropies and free energies of floppy molecules are rough. All the methods share these terms, and the spin–orbit shift.", "charges_and_bond_orders": "Intrinsic charges and spin populations come from our DFT code's own form of intrinsic atomic orbitals, and bond orders are Wiberg–Mayer indices in similar orbitals.", "spin_orbit_coupling": "Its shift is that of self-consistent two-component PBE0, in a triple-zeta basis with spin–orbit core potentials on heavy atoms. A light degenerate radical has its first-order lowering instead, and a free F, Cl or Br atom has its hydride's shift plus that lowering (an atom's from our DFT code's built-in PBE atom)."}, "check_against_measurements": "On 36 measured main-group bond enthalpies (nearly all to H, halogens or alkyls, and none of them to Ga or In), ωB97M-V is off by a mean of 10 kJ/mol (3.1%), and passes the marks that were set beforehand. Its changes between like molecules are 18% off, and 40 of the 40 clear ones have the right sign. The other methods' mean errors are PBE0-D3(BJ) 4.7% on 39, r²SCAN-D4 5.4% on 39, ωB97M(2) 3.3%, CCSD(T) 3.3% on 38. Cases that the two ωB97M functionals were probably fitted to don't count for those.", "check_of_the_search": "Of 139 random reactions that were searched again, with 2.5 times the effort and other random starts, 0 of 263 species and 2 of 32 saddles came out over 4 kJ/mol lower. The largest fall in a barrier was 41 kJ/mol (13%). The reaction enthalpies moved by a mean of 0.1 kJ/mol (0.04%). That leaves out 1 whose repeat hadn't ended.", "products_less_reactants": {"enthalpy_at_298_K_kJ_per_mol": {"ωB97M-V": 28.5, "PBE0-D3(BJ)": 30.1, "r²SCAN-D4": 28.8, "ωB97M(2)": 27.6, "CCSD(T)": 20.3, "ωB97M-V in PySCF": 24.7}, "agreement": "The 6 values agree on its sign. They span 10 kJ/mol, or 34% of ωB97M-V's.", "its_parts_kJ_per_mol": {"ωB97M-V electronic energy": 33.5, "spin–orbit shift": 0.3, "PBE0-D3(BJ) zero-point energy": -9.3, "heating to 298 K": 3.9}, "PBE0-D3(BJ)_entropy_at_298_K_J_per_mol_K": 113, "ωB97M-V_Gibbs_energy_at_1_bar_kJ_per_mol": {"298 K": -5, "500 K": -28, "700 K": -51}, "D3(BJ)_dispersion's_part_of_PBE0's_value_kJ_per_mol": 6.2}, "the_broken_bond_in_PBE0-D3(BJ)": {"ligand": "Et", "distances_Å": {"Cd–C": 2.295}, "bond_order": 0.58, "relaxed_force_constant_N_per_m": 57, "ligand's_intrinsic_charge_e": -0.43, "ligand's_Bader_charge_e": -0.22, "electronic_energy_to_part_the_unrelaxed_fragments_kJ_per_mol": 54, "their_relaxation_afterwards_kJ_per_mol": {"the rest": 0, "the ligand": -19}}, "ceilings_on_the_rate": {"method": "A rough ceiling, as no path was searched: the equilibrium constant, times the rate at which the two products would rejoin if every collision of hard spheres 5 Å across did so, and at most kT/h. A barrier to rejoining, a change of spin or the need to line up makes the real rate lower, perhaps by powers of ten. It's the forward rate alone, in the high-pressure limit, so a small molecule at a reactor's pressure can be far slower, and a surface far faster. The rates aren't checked against measurements, and an error of 10 kJ/mol changes one 8-fold at 300 °C. The methods share their entropies, whose error can be tenfold too, and isn't in the spread.", "200 °C": {"log10_of_the_rate_per_s": {"ωB97M-V": 12.7, "PBE0-D3(BJ)": 12.5, "r²SCAN-D4": 12.6, "ωB97M(2)": 12.8, "CCSD(T)": 13.0}, "spread_across_methods_in_powers_of_ten": 0.5, "at the cap that kT/h sets": ["CCSD(T)"], "in_ωB97M-V": {"set_by": "the products' parting", "ΔH_kJ_per_mol": 29, "log10_of_the_prefactor_of_exp(−ΔH/RT)_per_s": 15.9}}, "300 °C": {"log10_of_the_rate_per_s": {"ωB97M-V": 13.1, "PBE0-D3(BJ)": 13.0, "r²SCAN-D4": 13.1, "ωB97M(2)": 13.1, "CCSD(T)": 13.1}, "spread_across_methods_in_powers_of_ten": 0.1, "at the cap that kT/h sets": ["ωB97M-V", "r²SCAN-D4", "ωB97M(2)", "CCSD(T)"]}, "400 °C": "In every method it's at the cap that kT/h sets, 10^13.1 per s, so the energies don't limit it."}, "species": [{"species": "CdEt", "name": "ethylcadmium", "formula": "C2H5Cd", "spin": "doublet", "⟨S²⟩_in_ωB97M-V": 0.764, "starts_relaxed": {"by the learned potential": 16, "by DFT, until clearly higher": 3}, "in_PBE0-D3(BJ)": {"bonds_to_the_centre": [{"ligand": "Et", "count": 1, "distances_Å": {"Cd–C": 2.295}, "bond_order": 0.58, "relaxed_force_constant_N_per_m": 57, "ligand's_intrinsic_charge_e": -0.43}], "centre's_charge_e": {"intrinsic": 0.43, "Bader": 0.22}, "centre's_intrinsic_spin_population": 0.42, "dipole_moment_D": 0.56, "highest_filled_level_eV": -4.88, "orbital_gap_eV": 2.74, "zero_point_energy_kJ_per_mol": 165.1, "entropy_at_298_K_J_per_mol_K": 310, "strongest_harmonic_infrared_bands_[cm⁻¹,km/mol]": [[1025, 41], [1089, 77], [3010, 44], [3082, 34], [3146, 20]], "atoms_Å": "Cd 0.000 0.000 0.000; C 0.855 0.731 -2.989; C 0.711 1.422 -1.655; H -0.090 0.310 -3.338; H 1.582 -0.083 -2.954; H 1.197 1.429 -3.763; H -0.045 2.208 -1.647; H 1.650 1.810 -1.258"}}, {"species": "Cd", "name": "cadmium atom", "formula": "Cd", "spin": "singlet", "spins_tried": ["singlet", "triplet"], "in_PBE0-D3(BJ)": {"dipole_moment_D": 0.0, "highest_filled_level_eV": -6.33, "orbital_gap_eV": 5.69, "zero_point_energy_kJ_per_mol": 0.0, "entropy_at_298_K_J_per_mol_K": 168, "atoms_Å": "Cd 0.000 0.000 0.000"}}, {"species": "Et", "name": "ethyl radical", "formula": "C2H5", "smiles": "[CH2]C", "spin": "doublet", "⟨S²⟩_in_ωB97M-V": 0.753}], "run_times": ["search over shapes, conformers and spins, with the learned potential OrbMol-v2, 2 runs (7 to 8 atoms): 14 to 17 s each on 4 vCPUs (AMD EPYC, Intel Xeon).", "PBE0-D3(BJ) relaxations and vibrations, in our DFT code, 3 runs (1 to 8 atoms): 10 to 167 s each on 4 vCPUs (AMD EPYC).", "single points in four functionals, with PBE0's charges and bond orders, in our DFT code, 3 runs (1 to 8 atoms): 14 to 65 s each on 4 vCPUs (AMD EPYC).", "PBE0 single points without and with spin–orbit coupling, in our DFT code, 3 runs (1 to 8 atoms): 4 to 27 s each on 4 vCPUs (AMD EPYC).", "CCSD(T) in a triple-zeta basis, and MP2 in a quadruple-zeta one, in our DFT code (8 atoms): 140 s on 8 vCPUs (AMD EPYC).", "CCSD(T) in a triple-zeta basis, and MP2 in a quadruple-zeta one, in our DFT code, 2 runs (1 to 7 atoms): 4 to 9 s each on 4 vCPUs (AMD EPYC).", "PBE0-D3(BJ) single points of the two unrelaxed fragments, in our DFT code (1 atoms): 10 s on 4 vCPUs (AMD EPYC)."]}